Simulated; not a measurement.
{"formula": "ThIn3", "space_group": "Pm-3m", "property": "surface energy and work function", "of": {"face": "(1 1 0)", "terminations": ["ThIn, with 2 In at 1.67 Å beneath it as cut", "2 In, with ThIn at 1.67 Å beneath it as cut"]}, "method": {"name": "r²SCAN on a slab", "program": "dft", "known_error": "In our r²SCAN tests, work functions were 0.2 eV too low on average and up to 0.7 (37 faces of 16 crystals), and five elements' mean surface energies within 21% of measurement; compounds' are untested."}, "notes": ["The surface stress is rough: in our test on one face of a metal, it went from 0.8 to 1.9 N/m with the mesh and the thickness.", "The cut breaks 19.0 In–In (3.34 Å) and 19.0 Th–In (3.34 Å) bonds per nm², for the two new faces together.", "The slab's two sides differ, so its energy and stress are their means, and any pair of numbers is in the order of the terminations.", "The slab is bare and stoichiometric. A learned potential (PET-OMat) chose its cut and starting positions, from which r²SCAN relaxed it, with its middle held. A reconstruction may have been missed, and no other thickness was tried.", "The values leave out spin–orbit coupling."], "structure": {"cell": {"a": 4.724}, "sites": [["Th", "1a", 0, 0, 0], ["In", "3c", 0, 0.5, 0.5]], "relaxed_in": "r²SCAN", "starting_structure": "a calculated one from the Materials Project", "slab": {"atoms": 20, "thickness_A": 16.7, "surface_cell": {"a": 4.72, "b": 6.68, "gamma": 90.0}}}, "values": {"mean_surface_energy_J_per_m2": 1.04, "work_function_eV": [3.4, 4.02], "mean_tensile_surface_stress_averaged_over_directions_N_per_m": 0.8, "outer_atoms_move_out_from_slab_middle_A": [{"Th": -0.21, "In": 0.11}, {"In": -0.16}]}, "ground_state": {"method": "r²SCAN", "program": "dft", "energy_above_hull_meV_per_atom": 0, "magnetic_order": "none"}, "notes_on_the_results": {"notes": ["Another cut of this face gives 1.02 J/m²."]}, "run_times": {"this_property": ["The learned potential PET-OMat, first guess at the structure, which DFT may not use (4 atoms): 7 s on 4 vCPUs (AMD EPYC).", "The learned potential PET-OMat, screening and relaxations of candidate slabs, 3 runs (at most 112 atoms): from 28 s (1 face) to 92 s (9 faces) on 16 vCPUs (AMD EPYC), summing to 2.6 min.", "r²SCAN relaxation in a fixed cell, 4 runs (cell with vacuum): from 19 s (24 atoms, 36 k-points, 5 steps) to 64 s (20 atoms, 48 k-points, 5 steps) on 16 vCPUs (AMD EPYC), summing to 2.7 min.", "r²SCAN single point, 3 runs (cell with vacuum): from 14 s (24 atoms, 81 k-points) to 46 s (40 atoms, 54 k-points) on 16 vCPUs (AMD EPYC), summing to 96 s.", "r²SCAN single point, 5 runs: from 17 s (4 atoms, 2,016 k-points) to 67 s (8 atoms, 1,080 k-points) on 4 vCPUs (AMD EPYC), summing to 3.3 min.", "Together these used 2.1 vCPU-hours.", "These runs were for 4 cuts of its faces together."]}}